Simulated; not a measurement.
{"step": "Hf(NH2)(HI)I2* → Hf(NH2)I2* + HI*", "face": "HfN(100)", "about": "Part of a network of reactions for the thermal atomic layer deposition of HfN on itself. The slab was cut from the crystal at rev-vdW-DF2's lattice (a = 4.529 Å), and is 6.9 Å thick, with its lowest 50% of atoms held and Hf and N outermost. In rev-vdW-DF2 it had the lowest surface energy of 6 endings with the film's own formula, of 6 low-index faces that aren't polar, each in its smallest cell. In rev-vdW-DF2's tests of this slab with Cl, CO and an adatom, a finer k-mesh than the energies' moved an energy of adsorption by up to 0.02 eV (1.1%), a wider cell (where the site was the same) by 0.01 eV (0.6%), and more held layers by 0.07 eV (3.0%), where the percentages are of those energies' mean size. Its low work function can bring the program's warning of density in the vacuum, but 7.5 Å more vacuum moved the energies of NH₃, NH₂ and Br by at most 0.001 eV (0.1% of their binding). Vibrations are taken on a rigid slab, so by the reduced mass the stretch of a bond to one of its N, other than H's, can be a quarter or more too low.", "method": "Plane-wave PAW DFT in our DFT code. rev-vdW-DF2 made the structures and vibrations, from starts that learned potentials proposed, and r²SCAN+rVV10, optB88-vdW and RPBE are single points on those structures. optB88-vdW is close kin to rev-vdW-DF2, so their agreement shows little, and RPBE has no dispersion, so it binds large fragments too weakly. A star marks what is adsorbed. Each fragment is alone in its cell on a clean face, where a film that grows is crowded and rough. Energies are electronic, with no zero-point energy unless they say so. The slab is Hf40N40, with its lowest 40 atoms held, in a cell of 1.03 nm² by 25 Å, with a dipole correction. Its k-mesh is 2×2 shifted for structures and 3×3 for energies, which are extrapolated from a Gaussian smearing of 0.2 eV. Each energy had a search for lower electronic states. rev-vdW-DF2's also tested for a magnet, and the other methods have spin only where it found one. Wavenumbers are with the slab held still, so by the reduced mass the stretch of a bond to one of its atoms is too low, by up to about half where that atom is much the lighter. Reactants and products are each at their lowest found, and apart, from runs that aren't among those timed here. Atoms count as bonded within 1.22 times the sum of their covalent radii plus 0.1 Å, and hollows of different stacking aren't told apart.", "search": "The learned potential PET-MAD began 18 scans and 40 guesses with the bonds half made, and refined the lowest, which it also tried at 24 other places. Another learned potential climbed from 32 copies of the lowest tops. DFT tried 2 of the lowest paths, and a lower one may exist. Moves between sites and conformers are taken to be faster than the step. One calculator jumped between all these structures, which is the likely cause of any warning on its trajectory's energy.", "known_errors": ["Against 15 barriers of small molecules on Ru, Rh, Ir and NiAl, derived from measurements (three are those of functionals that match molecular beams, one of them RPBE), the mean absolute error was 0.41 eV (46% of the mean size) in rev-vdW-DF2, 0.50 (55%) in r²SCAN+rVV10, 0.35 (39%) in optB88-vdW and 0.16 (18%) in RPBE. On average rev-vdW-DF2 put the 7 from the gas 0.56 eV (77%) too low, the 5 splittings on the surface 0.29 eV (31%) too low and the 3 recombinations 0.28 eV (22%) too high. In rev-vdW-DF2, 29 differences between them of over 0.2 eV (0.87 on average) were 58% off, and 86% had the right sign. So rev-vdW-DF2 missed our pass mark (0.2 eV and 25%, with differences under 50% off and 85% right in sign). RPBE met it. Trends between faces are barely tested. No measured case had a halogen, a precursor or a large ligand, or was on Mo or a silicide.", "In all 26 whole reactions that were checked against tabulated enthalpies (of metal halides, carbonyls and RuO₄), all four methods put the way from the gaseous precursor to the film too far uphill, by a mean 1.6 to 1.9 eV a molecule (47% to 57% of the mean size). Their spread doesn't show this error, and how it's shared among the steps is unknown.", "A random 162 steps were searched again on PET-MAD alone, about three times as hard and from another seed. In rev-vdW-DF2 its top was over 0.1 eV lower (about 14% of a typical barrier) in 24, and that much higher in 11. Only 10 of the lower ones were converged saddles that lead to the products, and those were at most 0.5 eV lower.", "As a test of the program alone, VASP made r²SCAN+rVV10 single points on the same structures for 1099 steps of smaller fragments without spin. Its barriers differed from our DFT code's by a mean 0.004 eV (0.6% of their mean size), and by at most 0.03."], "outcome": "The top is a saddle that was converged on DFT's forces, with a negative curvature along its mode. DFT relaxations from its two sides gave the structures before and after it. Those could stop at 0.05 eV/Å, so either may be a shelf and no true minimum.", "top_above_the_reactants_eV": {"rev-vdW-DF2": 0.17, "r²SCAN+rVV10": 0.17, "optB88-vdW": 0.16, "RPBE": 0.23, "range": "0.07 eV, 38% of their mean size (0.01 eV without RPBE)"}, "rates": {"about": "By transition-state theory, at kT/h over the highest in free energy of the top and the two sides, with no tunnelling, diffusion or count of equivalent paths. Where two fragments meet, a constant is per site, and is to be multiplied by both coverages. The adsorbate's atoms vibrate harmonically on a rigid slab, with imaginary modes and those under 50 cm⁻¹ raised to that, which understates the entropy of what is loosely bound.", "°C": [200, 300, 400], "forward": {"rev-vdW-DF2_zero_point_change_to_the_top_eV": 0.0, "rev-vdW-DF2_prefactor_over_the_top_at_300_°C_per_s": "2.5e+12", "log10_rate_constant_per_s": {"rev-vdW-DF2": [10.5, 10.9, 11.1], "r²SCAN+rVV10": [10.5, 10.9, 11.1], "optB88-vdW": [10.7, 11.0, 11.2], "RPBE": [9.9, 10.3, 10.6], "range": [0.8, 0.7, 0.6], "range_without_RPBE": [0.2, 0.1, 0.1]}}}, "in_rev-vdW-DF2": {"apart": {"Hf(NH2)(HI)I2*": "Hf to 4 Hf and 1 N; I to 1 Hf (×3); N to 1 Hf", "Hf(NH2)I2*": "Hf to 4 Hf and 1 N; I to 1 Hf (×2); N to 1 Hf"}, "along_the_path": {"before": {"eV_against_the_top_on_the_structures_mesh": -0.17, "parting_Hf1–I2_Å": 2.87, "bonded": "Hf to 4 Hf and 1 N; I to 1 Hf (×3); N to 1 Hf"}, "top": {"eV_against_the_top_on_the_structures_mesh": 0.0, "parting_Hf1–I2_Å": 3.45, "bonded": "Hf to 4 Hf and 1 N; I to 2 Hf; I to 1 Hf (×2); N to 1 Hf"}, "after": {"eV_against_the_top_on_the_structures_mesh": -0.03, "parting_Hf1–I2_Å": 4.0, "bonded": "Hf to 4 Hf and 1 N; I to 1 Hf (×3); N to 1 Hf"}}, "at_the_top": {"bonds_to_the_slab_Å": {"Hf1–N(s)": [2.09], "Hf1–Hf(s)": [3.05, 3.11, 3.18, 3.26], "I2–Hf(s)": [3.38, 3.53], "I4–Hf(s)": [2.98], "I5–Hf(s)": [3.02], "N6–Hf(s)": [2.27]}, "own_bonds_Å": {"Hf1–I2": 3.45, "I2–H3": 1.85, "Hf1–I4": 2.97, "Hf1–I5": 2.88, "Hf1–N6": 2.18, "N6–H7": 1.03, "N6–H8": 1.02}, "bader_charge_e": -0.81, "bader_charges_e": {"Hf1": 1.5, "I2": -0.26, "H3": -0.19, "I4": -0.61, "I5": -0.62, "N6": -1.34, "H7": 0.35, "H8": 0.35}, "work_function_eV": {"clean": 2.87, "with_it": 3.84}, "d_band_centre_of_the_bonded_atoms_when_clean_eV": 1.44, "largest_move_of_a_slab_atom_Å": 0.15, "wavenumbers_cm-1": "28i 31 40 45 55 59 65 82 84 114 136 168 198 323 348 352 469 524 655 666 1141 1471 3329 3412", "structure_Å": "Hf1 0.00 0.00 2.12; I2 0.47 3.29 3.02; H3 0.22 4.75 4.13; I4 -1.33 -2.52 2.95; I5 2.54 -1.06 2.96; N6 -1.99 0.86 2.26; H7 -2.02 1.80 2.67; H8 -2.71 0.30 2.72; Hf(s) -2.09 0.88 0.00; Hf(s) 1.02 1.92 -0.02; Hf(s) 2.04 -1.18 -0.02; Hf(s) -1.05 -2.24 0.00; N(s) -0.04 -0.16 0.03; Hf(s) -0.02 4.88 -0.09"}}, "notes": ["HI* has no energy, as it relaxed to H* + I*."], "doubts": ["Some of these results are doubtful; see the notes after them."], "notes_on_the_results": {"doubts": ["No minimum was found for HI on this face, so the barrier leaves out the products. With HI as a gas they lie 0.97 eV above the reactants in rev-vdW-DF2, and 0.80 eV above this top, so freeing it takes at least that much more."]}, "run_times": ["a search for a fragment's poses with the learned potential PET-MAD (88 atoms): 525 s on 16 vCPUs (AMD EPYC).", "a search for a step's saddles with the learned potential PET-MAD (88 atoms): 1,660 s on 16 vCPUs (Intel Xeon).", "rev-vdW-DF2 search for a saddle and its ends in our DFT code, with the learned potential PET-MAD choosing the steps (88 atoms): 929 s on 16 vCPUs (AMD EPYC).", "rev-vdW-DF2 relaxation of a slab in our DFT code (80 atoms): 41 s on 16 vCPUs (AMD EPYC).", "rev-vdW-DF2 single point on a slab in our DFT code, with a search for lower electronic states, 3 runs (80 to 88 atoms): 50 to 641 s each on 16 vCPUs (AMD EPYC, Intel Xeon).", "r²SCAN+rVV10 single point on a slab in our DFT code, with a search for lower electronic states, 2 runs (80 to 88 atoms): 185 to 391 s each on 16 vCPUs (AMD EPYC, Intel Xeon).", "optB88-vdW single point on a slab in our DFT code, with a search for lower electronic states, 2 runs (80 to 88 atoms): 68 to 108 s each on 16 vCPUs (AMD EPYC, Intel Xeon).", "RPBE single point on a slab in our DFT code, with a search for lower electronic states, 2 runs (80 to 88 atoms): 60 to 65 s each on 16 vCPUs (AMD EPYC).", "searches for saddles and their ends with a learned potential, and not DFT (88 atoms): 31 s on one shared H100.", "rev-vdW-DF2 force constants of an adsorbate by finite differences in our DFT code, 2 runs (88 atoms): 549 to 1,269 s each on 16 vCPUs (Intel Xeon)."]}